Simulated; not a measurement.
{"formula": "TaW4Ir5", "space_group": "P4/mmm", "property": "electric field gradients and quadrupole couplings", "method": {"name": "r²SCAN", "program": "dft", "known_error": "These runs use's own PAW data, which differ from the ground state's."}, "notes": ["The gradients are for atoms at rest. Vzz is the tensor's principal value of largest size. A coupling is the size of eQVzz/h, for the isotope's tabulated quadrupole moment Q (Stone, IAEA, INDC(NDS)-0833, 2021). A site's number counts its element's sites in the structure's order.", "Spin–orbit coupling is left out, which can move the gradients at and beside Ta, W and Ir. In our tests it moved some heavy elements' by next to nothing, and Bi's in Bi₂Se₃ by over half.", "We haven't compared a gradient at W1 and W2 with measurement, so the known error doesn't cover it."], "caution": "Some of these results are doubtful; see the notes after them.", "structure": {"cell": {"a": 2.778, "c": 19.525}, "sites": [["Ta", "1a", 0, 0, 0], ["W", "2g", 0, 0, 0.2007], ["W", "2g", 0, 0, 0.4004], ["Ir", "1d", 0.5, 0.5, 0.5], ["Ir", "2h", 0.5, 0.5, 0.104], ["Ir", "2h", 0.5, 0.5, 0.3016]], "relaxed_in": "r²SCAN", "starting_structure": "a calculated one from the Alexandria database"}, "values": {"sites": {"Ta": {"Vzz_1e21_V_per_m2": -2.42, "asymmetry": 0.0, "isotope": "181Ta", "quadrupole_coupling_size_MHz": 186, "highest_NQR_line_MHz": 39.8}, "W1": {"Vzz_1e21_V_per_m2": 6.59, "asymmetry": 0.0}, "W2": {"Vzz_1e21_V_per_m2": 7.01, "asymmetry": 0.0}, "Ir1": {"Vzz_1e21_V_per_m2": -5.83, "asymmetry": 0.0, "Vzz_axis": "along c", "isotope": "191Ir", "quadrupole_coupling_size_MHz": 115, "highest_NQR_line_MHz": 57.5}, "Ir2": {"Vzz_1e21_V_per_m2": -4.2, "asymmetry": 0.0, "Vzz_axis": "along c", "isotope": "191Ir", "quadrupole_coupling_size_MHz": 82.8, "highest_NQR_line_MHz": 41.4}, "Ir3": {"Vzz_1e21_V_per_m2": -5.31, "asymmetry": 0.0, "Vzz_axis": "along c", "isotope": "191Ir", "quadrupole_coupling_size_MHz": 105, "highest_NQR_line_MHz": 52.4}}}, "ground_state": {"method": "r²SCAN", "program": "dft", "energy_above_hull_meV_per_atom": 60, "magnetic_order": "none"}, "notes_on_the_results": {"notes": ["At Ir1, a coarser mesh of k-points changes the gradient by 5%.", "At Ir2, a coarser mesh of k-points changes the gradient by 15%.", "At Ir3, a coarser mesh of k-points changes the gradient by 8%.", "By Löwdin's projections in the DFT code, Ir1's d orbitals hold 7.87 electrons, and dxy + dx²−y² − (dxz + dyz)/2 − dz² is +0.02, with z along the axis of Vzz; Ir2's d orbitals hold 7.88 electrons, and dxy + dx²−y² − (dxz + dyz)/2 − dz² is +0.03, with z along the axis of Vzz; Ir3's d orbitals hold 7.88 electrons, and dxy + dx²−y² − (dxz + dyz)/2 − dz² is +0.02, with z along the axis of Vzz. These counts move charge from anions to cations, so they compare only between sites with like neighbours, and to about 0.03 electron. A positive imbalance makes Vzz more positive, but uneven p orbitals, which aren't counted, often outweigh it.", "The gradient at Ir1, Ir2 and Ir3 is less sure than the known error says.", "At Ta, W1 and W2, a coarser mesh of k-points may change the gradient by up to a quarter, or by 0.04 × 10²¹ V/m² where it is small."]}, "run_times": {"this_property": ["r²SCAN single point with electric field gradients (10 atoms, 2,646 k-points): 3.1 min on 4 vCPUs (Intel Xeon).", "r²SCAN single point with electric field gradients on a coarser k-mesh as a check (10 atoms, 1,296 k-points): 77 s on 4 vCPUs (Intel Xeon).", "r²SCAN single point (10 atoms, 676 k-points): 39 s on 4 vCPUs (Intel Xeon).", "Together these used 20 vCPU-minutes."]}}